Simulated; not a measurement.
{"formula": "Mg8Ga2Al", "space_group": "Immm", "property": "plasma frequency and Fermi velocity", "method": {"name": "r²SCAN", "program": "The DFT code and BoltzTraP2 26.3.1", "known_error": "In our tests on 28 metals, its plasma frequencies missed the measured ones by 13% in the median and were mostly too high, most of all in the magnets Fe and FeSn, at 1.7 and 2.6 times the measured."}, "notes": ["BoltzTraP2 interpolated the bands from 1151 irreducible k-points. The sums over the Fermi surface are at 300 K, without spin–orbit coupling. The plasma frequency is Drude's, unscreened. All electrons are taken to have one mean free path λ, which isn't calculated. Correlations that make electrons heavier are left out."], "values": {"plasma_frequency_eV": 5.41, "rms_fermi_velocity_1e5_m_per_s": 8.02, "resistivity_times_mean_free_path_1e-16_ohm_m2": 14.4, "lowest_plasma_frequency_eV": 5.21, "highest_plasma_frequency_eV": 5.61, "resistivity_times_mean_free_path_along_best_axis_1e-16_ohm_m2": 13.5, "resistivity_times_mean_free_path_along_worst_axis_1e-16_ohm_m2": 15.6}, "structure": {"cell": {"a": 4.575, "b": 7.215, "c": 13.703}, "sites": [["Mg", "4g", 0, 0.2926, 0], ["Mg", "4i", 0, 0, 0.1548], ["Mg", "8l", 0, 0.2238, 0.3413], ["Ga", "4j", 0.5, 0, 0.3178], ["Al", "2b", 0, 0.5, 0.5]], "relaxed_in": "r²SCAN", "starting_structure": "a calculated one from the Alexandria database"}, "ground_state": {"method": "r²SCAN", "program": "dft", "energy_above_hull_meV_per_atom": 38, "magnetic_order": "none"}, "notes_on_the_results": {"notes": ["The plasma frequency is 5.61 eV along b, 5.42 along a and 5.21 along c, with a root mean square of 5.41. On their own k-mesh, these sums have 0.36 states per eV and atom at the Fermi level.", "The resistivity times λ is 13.5 × 10⁻¹⁶ Ω m² along b, 14.1 along a and 15.6 along c, with a harmonic mean of 14.4."]}, "run_times": {"this_property": ["r²SCAN single point with band energies, 7 runs (11 atoms, 192 k-points): from 9 s (bands at 65 k-points) to 29 s (bands at 1,151 k-points) on 16 vCPUs (AMD EPYC), summing to 1.8 min.", "BoltzTraP2, band interpolation and Boltzmann transport, 4 runs (11 atoms, 8 bands): from 11 s (65 irreducible k-points) to 18 s (1,151 irreducible k-points) on 4 vCPUs (AMD EPYC), summing to 55 s.", "Together these used 33 vCPU-minutes."]}}